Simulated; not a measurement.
{"formula": "La2Ag2Sn", "space_group": "Immm", "property": "plasma frequency and Fermi velocity", "method": {"name": "r²SCAN", "program": "The DFT code and BoltzTraP2 26.3.1", "known_error": "In our tests on 28 metals, its plasma frequencies missed the measured ones by 13% in the median and were mostly too high, most of all in the magnets Fe and FeSn, at 1.7 and 2.6 times the measured."}, "notes": ["BoltzTraP2 interpolated the bands from 1794 irreducible k-points. The sums over the Fermi surface are at 300 K, without spin–orbit coupling. The plasma frequency is Drude's, unscreened. All electrons are taken to have one mean free path λ, which isn't calculated. Correlations that make electrons heavier are left out."], "structure": {"cell": {"a": 4.614, "b": 6.311, "c": 9.191}, "sites": [["La", "4i", 0, 0, 0.296], ["Ag", "4g", 0, 0.2812, 0], ["Sn", "2b", 0, 0.5, 0.5]], "relaxed_in": "r²SCAN", "starting_structure": "a calculated one from the Alexandria database"}, "values": {"plasma_frequency_eV": 3.13, "rms_fermi_velocity_1e5_m_per_s": 3.61, "resistivity_times_mean_free_path_1e-16_ohm_m2": 19.5, "lowest_plasma_frequency_eV": 2.7, "highest_plasma_frequency_eV": 3.34, "resistivity_times_mean_free_path_along_best_axis_1e-16_ohm_m2": 16.6, "resistivity_times_mean_free_path_along_worst_axis_1e-16_ohm_m2": 27.0}, "ground_state": {"method": "r²SCAN", "program": "dft", "energy_above_hull_meV_per_atom": 90, "magnetic_order": "none"}, "notes_on_the_results": {"notes": ["The plasma frequency is 3.34 eV along b, 3.30 along a and 2.70 along c, with a root mean square of 3.13. On their own k-mesh, these sums have 0.77 states per eV and atom at the Fermi level.", "The resistivity times λ is 16.6 × 10⁻¹⁶ Ω m² along a, 17.8 along b and 27.0 along c, with a harmonic mean of 19.5."]}, "run_times": {"this_property": ["r²SCAN single point with band energies, 2 runs (5 atoms, 432 k-points): 17 s (bands at 102 k-points) and 21 s (bands at 250 k-points) on 4 vCPUs (AMD EPYC).", "r²SCAN single point with band energies, 5 runs (5 atoms, 432 k-points): from 7 s (bands at 320 k-points) to 26 s (bands at 1,794 k-points) on 16 vCPUs (AMD EPYC), summing to 65 s.", "BoltzTraP2, band interpolation and Boltzmann transport, 4 runs (5 atoms, 4 bands): from 4 s (250 irreducible k-points) to 17 s (1,794 irreducible k-points) on 4 vCPUs (AMD EPYC), summing to 31 s.", "Together these used 22 vCPU-minutes."]}}